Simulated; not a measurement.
{"formula": "In2NbCl4F2", "space_group": "C2/m", "property": "relaxed structure and formation energy", "method": {"name": "r²SCAN+rVV10", "program": "dft"}, "notes": ["A learned potential took the relaxation's first steps, and DFT finished it. No distortion of lower symmetry was looked for, except any that an order of spins or orbitals brings, so the crystal may be unstable against one.", "The hull is built from a list of measured and predicted phases of these elements, in the same method. Most of those were relaxed by a learned potential and then loosely by DFT, which in a few left the potential's cell as it was.", "In our tests the cohesive energies of 22 transition metals missed by 0.4 eV per atom on average, and a compound carries its elements' errors in proportion.", "The formation energy is relative to fcc In, bcc Nb, Cl₂ molecules and F₂ molecules.", "Our list of phases has no other structure of this formula, so none was compared.", "Its gap is called direct or indirect in the zone of the magnetic cell, which is twice as large as the crystal's primitive cell and folds its bands.", "Without a U, the gap in r²SCAN+rVV10 of a compound with moments on an open d shell can be several times too narrow.", "r²SCAN+rVV10 can choose the wrong magnetic order, or give one to a crystal that really has none."], "values": {"formation_energy_eV_per_atom": -1.825, "energy_above_hull_meV_per_atom": 22, "cohesive_energy_eV_per_atom": 3.95, "band_gap_eV": 1.14, "gap_is_direct": false, "least_direct_gap_eV": 1.2, "density_g_per_cm3": 3.98, "volume_Å3_per_atom": 23.29, "magnetic_order": "antiferromagnetic", "kind_of_order_is_decided_in_this_method": true, "net_moment_μB_per_formula_unit": 0.0, "dimensions_of_bonding": 3, "is_polar": false, "nearest_neighbours_Å": {"Nb–F": 1.9, "Nb–Cl": 2.46, "In–F": 2.94}, "neighbours": {"In": "1 F at 2.94 Å and 4 Cl (2 at 3.11 and 2 at 3.25 Å) [4 more Cl at 3.44 to 3.49 Å]", "Nb": "2 F at 1.90 Å (180° apart) and 4 Cl at 2.46 Å [NbF₂Cl₄ octahedron]", "Cl": "1 Nb at 2.46 Å and 2 In at 3.11 and 3.25 Å", "F": "1 Nb at 1.90 Å and 1 In at 2.94 Å (Nb–F–In 177°)"}, "lowest_mixture_of_other_formulas": [{"formula": "In7Cl9", "space_group": "Pa-3", "share_of_atoms": 0.411, "formation_energy_eV_per_atom": -1.137, "structure_is_from": "the Materials Project"}, {"formula": "InNbF6", "space_group": "R-3", "share_of_atoms": 0.296, "formation_energy_eV_per_atom": -3.038, "structure_is_from": "our own calculations"}, {"formula": "Nb3Cl8", "space_group": "P-3m1", "share_of_atoms": 0.272, "formation_energy_eV_per_atom": -1.655, "structure_is_from": "the Materials Project"}, {"formula": "InCl3", "space_group": "C2/m", "share_of_atoms": 0.021, "formation_energy_eV_per_atom": -1.461, "structure_is_by_analogy": true}], "energy_above_that_mixture_meV_per_atom": 22}, "structure": {"cell": {"a": 10.925, "b": 7.137, "c": 5.439, "beta": 98.75}, "sites": [["In", "4i", 0.3296, 0, 0.7045], ["Nb", "2a", 0, 0, 0], ["Cl", "8j", 0.106, 0.2457, 0.7967], ["F", "4i", 0.1336, 0, 0.2694]], "relaxed_in": "r²SCAN+rVV10", "before_relaxation": {"source": "a calculated one from the Alexandria database", "space_group": "C2/m", "cell": {"a": 11.515, "b": 7.33, "c": 5.778, "beta": 100.94}, "sites": [["In", "4i", 0.3158, 0, 0.7323], ["Nb", "2a", 0, 0, 0], ["Cl", "8j", 0.1022, 0.2406, 0.814], ["F", "4i", 0.1299, 0, 0.2686]]}}, "notes_on_the_results": {"notes": ["Through its 4 Cl and 1 F, In shares edges with 2 In and 1 Nb, and corners with 3 Nb. Through its 4 Cl and 2 F, Nb shares edges with 2 In, and corners with 6 In."], "on_the_method": {"known_error": "On compounds with a large volume per atom in our tests, it missed measured formation enthalpies by 0.06 eV per atom and volumes by 1.7% on average. Its competing phases and elements may have used any of our builds. Put on one zero, their energies agreed within 0.13 meV per atom in nine of ten, but about one magnetic run in fifty ended in another state."}}, "run_times": {"relaxation_and_ground_state": ["The learned potential PET-MAD, first guess at the structure, which DFT may not use (9 atoms): 20 s on 4 vCPUs (Intel Xeon).", "r²SCAN+rVV10 single point, 10 runs: from 7 s (9 atoms, 48 k-points, spin-polarised, light settings) to 20 s (18 atoms, 16 k-points, spin-polarised, light settings) on 4 vCPUs (Intel Xeon), summing to 2.0 min.", "r²SCAN+rVV10 single point, 7 runs (spin-polarised, light settings): from 7 s (18 atoms, 16 k-points) to 16 s (18 atoms, 40 k-points) on 16 vCPUs (Intel Xeon), summing to 68 s.", "r²SCAN+rVV10 relaxation, 5 runs (spin-polarised): from 9 s (9 atoms, 192 k-points, 2 steps) to 29 s (18 atoms, 24 k-points, 9 steps) on 16 vCPUs (Intel Xeon), summing to 91 s.", "r²SCAN+rVV10 single point with band energies, 3 runs (18 atoms, 96 k-points, spin-polarised): from 19 s (bands at 15 k-points) to 61 s (bands at 106 k-points) on 16 vCPUs (Intel Xeon), summing to 2.2 min.", "Together these used 87 vCPU-minutes."]}}